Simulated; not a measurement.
{"series": "Permittivity and gap: anatase TiO₂ with n times 2 Ga for Ti and 1 Mo for Ti, in the lowest arrangement found, stress-free", "what_changes": "the share", "about": "These values are gathered from the members' own records, and the series may have further members that aren't given here. A pair of members is compared in the methods that have both. The methods disagree on it if two put it in opposite orders, each by more than any stated margin, and it's otherwise too close to tell if one is within that margin. Signs are counted likewise. A percentage is null where the mean size is within the margin. Agreement between methods doesn't show that they're right.", "quantities": [{"quantity": "1000 over the mean static permittivity", "methods_and_checks": [{"for": ["n = 0"], "about": "DFT in VASP at 0 K, in small ordered cells, from structures that the learned potential PET-MAD proposed. Each functional has its own relaxations. A ferroelectric cell's permittivity is that of one frozen domain. So a dopant or strain that makes it more polar can lower it here, and yet raise it at room temperature, by bringing the Curie point nearer. No such permittivity has a check against measurements. Of the checks against measurements that bear on such cells, r²SCAN+rVV10 passed 1 and missed 2, as the members' records say."}, {"for": ["n = 1 in 16 formula units, Ti₁₃Ga₂MoO₃₂", "n = 1 in 8 formula units, Ti₅Ga₂MoO₁₆"], "about": "DFT in VASP at 0 K, in small ordered cells, from structures that the learned potential PET-MAD proposed. Each functional has its own relaxations. A ferroelectric cell's permittivity is that of one frozen domain. So a dopant or strain that makes it more polar can lower it here, and yet raise it at room temperature, by bringing the Curie point nearer. No such permittivity has a check against measurements. Of the checks against measurements that bear on such cells, r²SCAN+rVV10 passed 1 and missed 3, as the members' records say. It missed the check of changes with doping and alloying. A doped cell is one arrangement in one shape of cell, either of which can decide the sign of a change."}], "members": [{"member": "n = 0", "r²SCAN+rVV10": 21.0, "PBEsol": 19.3, "LDA": 22.4}, {"member": "n = 1 in 16 formula units, Ti₁₃Ga₂MoO₃₂", "note": "As the cell repeats, its added Ga and Mo atoms form endless sheets of sites under 4 Å apart.", "r²SCAN+rVV10": 25.2, "PBEsol": 23.4, "LDA": 27.2}, {"member": "n = 1 in 8 formula units, Ti₅Ga₂MoO₁₆", "note": "As the cell repeats, its added Ga and Mo atoms form endless sheets of sites under 4 Å apart. By formal charges, its ions' shifts give a polarisation in µC/cm² of 1.9 in r²SCAN+rVV10, 2.1 in PBEsol and 2 in the LDA.", "r²SCAN+rVV10": 28.6, "PBEsol": 26.7, "LDA": 31.5}], "agreement": {"margin": 0.4, "all methods": {"on_each_member's_sign": {"agree": 3, "disagree": 0}, "on_each_pair's_order": {"agree": 3, "disagree": 0}}, "PBEsol against r²SCAN+rVV10": {"on_each_member's_sign": {"agree": 3, "disagree": 0}, "on_each_pair's_order": {"agree": 3, "disagree": 0}, "mean_difference": -1.8, "mean_absolute_difference_as_percent_of_the_mean_size": 7.2, "mean_absolute_difference_in_changes_between_members_as_percent_of_their_mean_size": 2.6}, "LDA against r²SCAN+rVV10": {"on_each_member's_sign": {"agree": 3, "disagree": 0}, "on_each_pair's_order": {"agree": 3, "disagree": 0}, "mean_difference": 2.1, "mean_absolute_difference_as_percent_of_the_mean_size": 8.4, "mean_absolute_difference_in_changes_between_members_as_percent_of_their_mean_size": 19.7}}}, {"quantity": "the permittivity between fields of ±1 MV/cm along the most polarisable axis", "methods_and_checks": [{"for": ["n = 0"], "about": "DFT in VASP at 0 K, in small ordered cells, from structures that the learned potential PET-MAD proposed. Each functional has its own relaxations. Of the checks against measurements that bear on such cells, r²SCAN+rVV10 passed none and missed 1, as the members' records say."}, {"for": ["n = 1 in 16 formula units, Ti₁₃Ga₂MoO₃₂", "n = 1 in 8 formula units, Ti₅Ga₂MoO₁₆"], "about": "DFT in VASP at 0 K, in small ordered cells, from structures that the learned potential PET-MAD proposed. Each functional has its own relaxations. Of the checks against measurements that bear on such cells, r²SCAN+rVV10 passed none and missed 1, as the members' records say. A doped cell is one arrangement in one shape of cell, either of which can decide the sign of a change."}], "members": [{"member": "n = 0", "r²SCAN+rVV10": 57.3, "PBEsol": 62.6, "LDA": 53.1}, {"member": "n = 1 in 16 formula units, Ti₁₃Ga₂MoO₃₂", "note": "As the cell repeats, its added Ga and Mo atoms form endless sheets of sites under 4 Å apart.", "r²SCAN+rVV10": 47.3, "PBEsol": 50.9, "LDA": 43.1}, {"member": "n = 1 in 8 formula units, Ti₅Ga₂MoO₁₆", "note": "As the cell repeats, its added Ga and Mo atoms form endless sheets of sites under 4 Å apart.", "r²SCAN+rVV10": 41.9, "PBEsol": 45.3, "LDA": 36.8}], "agreement": {"margin": 1.6, "all methods": {"on_each_member's_sign": {"agree": 3, "disagree": 0}, "on_each_pair's_order": {"agree": 3, "disagree": 0}}, "PBEsol against r²SCAN+rVV10": {"on_each_member's_sign": {"agree": 3, "disagree": 0}, "on_each_pair's_order": {"agree": 3, "disagree": 0}, "mean_difference": 4.1, "mean_absolute_difference_as_percent_of_the_mean_size": 8.4, "mean_absolute_difference_in_changes_between_members_as_percent_of_their_mean_size": 12.3}, "LDA against r²SCAN+rVV10": {"on_each_member's_sign": {"agree": 3, "disagree": 0}, "on_each_pair's_order": {"agree": 3, "disagree": 0}, "mean_difference": -4.5, "mean_absolute_difference_as_percent_of_the_mean_size": 9.2, "mean_absolute_difference_in_changes_between_members_as_percent_of_their_mean_size": 5.8}}}, {"quantity": "the gap, in eV", "methods_and_checks": [{"for": ["n = 0"], "about": "DFT in VASP at 0 K, in small ordered cells, from structures that the learned potential PET-MAD proposed. Each functional has its own relaxations, but for the hybrids and any G₀W₀, which are on the r²SCAN+rVV10 structures. Of the checks against measurements that bear on such cells, HSE06 passed 1 and missed none, as the members' records say."}, {"for": ["n = 1 in 16 formula units, Ti₁₃Ga₂MoO₃₂", "n = 1 in 8 formula units, Ti₅Ga₂MoO₁₆"], "about": "DFT in VASP at 0 K, in small ordered cells, from structures that the learned potential PET-MAD proposed. Each functional has its own relaxations, but for the hybrids and any G₀W₀, which are on the r²SCAN+rVV10 structures. Of the checks against measurements that bear on such cells, HSE06 passed 1 and missed none, as the members' records say. A doped cell is one arrangement in one shape of cell, either of which can decide the sign of a change."}], "members": [{"member": "n = 0", "r²SCAN+rVV10": 2.55, "PBEsol": 2.14, "LDA": 2.11, "HSE06": 3.69, "dielectric-dependent hybrid": 3.5, "G₀W₀": 3.91}, {"member": "n = 1 in 16 formula units, Ti₁₃Ga₂MoO₃₂", "note": "As the cell repeats, its added Ga and Mo atoms form endless sheets of sites under 4 Å apart.", "r²SCAN+rVV10": 2.64, "PBEsol": 2.24, "LDA": 2.21, "HSE06": 3.79, "dielectric-dependent hybrid": 3.66}, {"member": "n = 1 in 8 formula units, Ti₅Ga₂MoO₁₆", "note": "As the cell repeats, its added Ga and Mo atoms form endless sheets of sites under 4 Å apart.", "r²SCAN+rVV10": 2.62, "PBEsol": 2.25, "LDA": 2.21, "HSE06": 3.66, "dielectric-dependent hybrid": 3.68}], "agreement": {"margin": 0.02, "all methods": {"on_each_member's_sign": {"agree": 3, "disagree": 0}, "on_each_pair's_order": {"agree": 1, "disagree": 1, "too_close_to_tell": 1}}, "PBEsol against r²SCAN+rVV10": {"on_each_member's_sign": {"agree": 3, "disagree": 0}, "on_each_pair's_order": {"agree": 2, "disagree": 0, "too_close_to_tell": 1}, "mean_difference": -0.393, "mean_absolute_difference_as_percent_of_the_mean_size": 15.1, "mean_absolute_difference_in_changes_between_members_as_percent_of_their_mean_size": 44.4}, "LDA against r²SCAN+rVV10": {"on_each_member's_sign": {"agree": 3, "disagree": 0}, "on_each_pair's_order": {"agree": 2, "disagree": 0, "too_close_to_tell": 1}, "mean_difference": -0.427, "mean_absolute_difference_as_percent_of_the_mean_size": 16.4, "mean_absolute_difference_in_changes_between_members_as_percent_of_their_mean_size": 33.3}, "HSE06 against r²SCAN+rVV10": {"on_each_member's_sign": {"agree": 3, "disagree": 0}, "on_each_pair's_order": {"agree": 1, "disagree": 1, "too_close_to_tell": 1}, "mean_difference": 1.11, "mean_absolute_difference_as_percent_of_the_mean_size": 42.6, "mean_absolute_difference_in_changes_between_members_as_percent_of_their_mean_size": 122.2}, "dielectric-dependent hybrid against r²SCAN+rVV10": {"on_each_member's_sign": {"agree": 3, "disagree": 0}, "on_each_pair's_order": {"agree": 2, "disagree": 0, "too_close_to_tell": 1}, "mean_difference": 1.01, "mean_absolute_difference_as_percent_of_the_mean_size": 38.8, "mean_absolute_difference_in_changes_between_members_as_percent_of_their_mean_size": 122.2}}}]}